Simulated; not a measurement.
{"formula": "C6H22N2O6P2", "space_group": "P2_1/c", "property": "Bader charges", "method": {"name": "r²SCAN+rVV10, with Bader's analysis of the density", "program": "our DFT code", "known_error": "In our tests on over 100 crystals, our DFT code's and VASP's mean charges of an element differed by 0.01 e in the median, and by about 0.3 e at most, in perchlorates, where our DFT code's match a calculation with all the electrons."}, "notes": ["Sites are numbered by element in the order of the structure's list, and are given only where an element's atoms differ by 0.05 e or more.", "A Bader charge is not an oxidation state: in a salt it's usually smaller, and in an alloy it also counts how the atoms share the space.", "Our own script averages the atoms' charges, and gives any maximum of the density on a bond between two like atoms of a non-metal or metalloid to those atoms.", "The remaining notes are on the crystal's structure and ground state.", "In a crystal of molecules, the gap in r²SCAN+rVV10 was typically 35 to 45% narrower than by G₀W₀ in our tests."], "structure": {"cell": {"a": 4.892, "b": 8.742, "c": 14.885, "beta": 107.2}, "sites": [["C", "4e", 0.003, 0.1262, 0.3926], ["C", "4e", 0.1079, 0.0122, 0.4729], ["C", "4e", 0.2224, 0.1543, 0.3408], ["H", "4e", 0.0797, 0.7318, 0.7678], ["H", "4e", 0.0489, 0.7351, 0.0796], ["H", "4e", 0.1516, 0.1148, 0.8071], ["H", "4e", 0.1957, 0.5849, 0.1574], ["H", "4e", 0.1541, 0.5979, 0.9449], ["H", "4e", 0.1183, 0.0269, 0.1126], ["H", "4e", 0.2622, 0.2176, 0.7274], ["H", "4e", 0.2572, 0.0526, 0.3031], ["H", "4e", 0.3092, 0.053, 0.5214], ["H", "4e", 0.4281, 0.188, 0.3892], ["H", "4e", 0.5529, 0.6704, 0.4877], ["P", "4e", 0.4698, 0.6254, 0.393], ["O", "4e", 0.179, 0.5503, 0.3707], ["O", "4e", 0.3152, 0.506, 0.6129], ["O", "4e", 0.4855, 0.7385, 0.8326], ["N", "4e", 0.1315, 0.2189, 0.7716]], "relaxed_in": "r²SCAN+rVV10", "starting_structure": "a measured one from the Crystallography Open Database"}, "values": {"mean_charges_e": {"C": 0.12, "H": 0.16, "P": 3.66, "O": -1.52, "N": -1.18}, "charges_of_unlike_sites_e": {"C1": 0.02, "C2": 0.03, "C3": 0.3, "H1": 0.49, "H2": 0.02, "H3": 0.51, "H4": 0.01, "H5": -0.01, "H6": 0.67, "H7": 0.52, "H8": 0.06, "H9": 0.02, "H10": 0.04, "H11": -0.59, "O1": -1.54, "O2": -1.48, "O3": -1.55}, "mean_basin_volumes_Å3": {"C": 8.0, "H": 5.1, "P": 3.8, "O": 18.3, "N": 13.1}}, "ground_state": {"method": "r²SCAN+rVV10", "program": "our DFT code", "energy_above_hull_meV_per_atom": 69, "magnetic_order": "none"}, "notes_on_the_results": {"notes": ["The remaining notes are on the crystal's structure and ground state.", "Its volume ends 6% smaller than in the measured structure from which it began. The calculation leaves out thermal and zero-point expansion."]}, "run_times": {"this_property": ["Our DFT code, r²SCAN+rVV10 single point with Bader charges (76 atoms, 72 k-points): 22 s on 16 vCPUs (AMD EPYC)."]}}